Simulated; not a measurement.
{"formula": "C13H13ClCuN2O3", "space_group": "P-1", "property": "Bader charges", "method": {"name": "r²SCAN+rVV10, with Bader's analysis of the density", "program": "our DFT code", "known_error": "In our tests on over 100 crystals, our DFT code's and VASP's mean charges of an element differed by 0.01 e in the median, and by about 0.3 e at most, in perchlorates, where our DFT code's match a calculation with all the electrons."}, "notes": ["Sites are numbered by element in the order of the structure's list, and are given only where an element's atoms differ by 0.05 e or more.", "A Bader charge is not an oxidation state: in a salt it's usually smaller, and in an alloy it also counts how the atoms share the space.", "Our own script averages the atoms' charges, and gives any maximum of the density on a bond between two like atoms of a non-metal or metalloid to those atoms.", "The remaining notes are on the crystal's structure and ground state.", "r²SCAN binds monovalent Cu in oxides too weakly against divalent Cu and the metal, by about 0.1 eV for each Cu atom in our test against measurement. So it makes Cu₂O unstable against CuO and Cu, though the real one is stable. r²SCAN binds monovalent Cu in halides too weakly against divalent Cu and the metal, by 0.3 to 0.5 eV for each Cu atom in our tests against measurement. So it makes the real CuCl, CuBr and CuI unstable, and halides with less Cu too stable.", "Without a U, the gap in r²SCAN+rVV10 of a compound with moments on an open d shell can be several times too narrow.", "r²SCAN+rVV10 can choose the wrong magnetic order, or give one to a crystal that really has none."], "caution": "The crystal's structure or ground state is in some doubt; see the notes after the results.", "values": {"mean_charges_e": {"N": -1.32, "H": 0.09, "Cu": 1.14, "C": 0.36, "O": -1.22, "Cl": -0.66}, "charges_of_unlike_sites_e": {"H1": 0.12, "H2": 0.1, "H3": 0.08, "H4": 0.06, "H5": 0.17, "H6": 0.06, "H7": 0.09, "H8": 0.12, "H9": 0.06, "H10": 0.06, "H11": 0.04, "H12": 0.1, "H13": 0.07, "C1": 0.54, "C2": 1.74, "C3": -0.03, "C4": -0.02, "C5": 1.45, "C6": -0.02, "C7": 0.3, "C8": 0.48, "C9": -0.01, "C10": 0.31, "C11": -0.03, "C12": -0.01, "C13": -0.01}, "mean_basin_volumes_Å3": {"N": 11.9, "H": 6.1, "Cu": 10.8, "C": 9.5, "O": 15.4, "Cl": 31.3}}, "structure": {"cell": {"a": 7.443, "b": 9.016, "c": 11.073, "alpha": 90.14, "beta": 104.7, "gamma": 114.74}, "sites": [["N", "2i", 0.1365, 0.0405, 0.2184], ["N", "2i", 0.2308, 0.6393, 0.4925], ["H", "2i", 0.003, 0.3623, -0.0018], ["H", "2i", 0.1762, 0.4811, 0.8365], ["H", "2i", 0.1289, 0.5561, 0.3005], ["H", "2i", 0.156, 0.4093, 0.403], ["H", "2i", 0.184, 0.8257, 0.5638], ["H", "2i", 0.2538, 0.4824, 0.6269], ["H", "2i", 0.3041, 0.6835, 0.6884], ["H", "2i", 0.3243, 0.9201, 0.26], ["H", "2i", 0.3787, 0.5736, 0.3803], ["H", "2i", 0.4446, 0.4059, 0.7987], ["H", "2i", 0.4904, 0.6525, 0.6299], ["H", "2i", 0.5126, 0.0457, 0.1033], ["H", "2i", 0.4471, 0.7777, 0.0683], ["Cu", "2i", 0.0237, 0.0537, 0.6593], ["C", "2i", 0.0822, 0.1452, 0.152], ["C", "2i", 0.0844, 0.827, 0.8112], ["C", "2i", 0.1204, 0.3305, 0.9823], ["C", "2i", 0.1752, 0.2208, 0.0574], ["C", "2i", 0.1673, 0.7563, 0.4772], ["C", "2i", 0.2165, 0.3947, 0.8913], ["C", "2i", 0.2222, 0.5382, 0.3868], ["C", "2i", 0.2876, 0.0044, 0.2006], ["C", "2i", 0.3335, 0.1809, 0.0374], ["C", "2i", 0.3257, 0.6134, 0.6175], ["C", "2i", 0.3701, 0.3534, 0.8708], ["C", "2i", 0.3879, 0.0724, 0.1127], ["C", "2i", 0.4298, 0.2502, 0.9435], ["O", "2i", 0.091, 0.7859, 0.3704], ["O", "2i", 0.1432, 0.7248, 0.8559], ["O", "2i", 0.1573, 0.9177, 0.7296], ["Cl", "2i", 0.2473, 0.1646, 0.5412]], "relaxed_in": "r²SCAN+rVV10", "starting_structure": "a measured one from the Crystallography Open Database"}, "ground_state": {"method": "r²SCAN+rVV10", "program": "our DFT code", "energy_above_hull_meV_per_atom": 204, "magnetic_order": "ferromagnetic", "kind_of_order_is_decided_in_this_method": false}, "notes_on_the_results": {"notes": ["The basins leave out 3% of the cell, where the density is under 0.001 electrons per bohr³.", "The remaining notes are on the crystal's structure and ground state.", "Its volume ends 7% smaller than in the measured structure from which it began. The calculation leaves out thermal and zero-point expansion.", "The magnetic order is undecided, since the lowest states are too close to rank with confidence."]}, "run_times": {"this_property": ["Our DFT code, r²SCAN+rVV10 single point with Bader charges (66 atoms, 60 k-points, spin-polarised): 2.8 min on 16 vCPUs (Intel Xeon)."]}}